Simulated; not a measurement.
{"formula": "MoIrP", "space_group": "Pnma", "property": "Mössbauer parameters", "of": {"nucleus": "193Ir"}, "method": {"name": "r²SCAN", "program": "dft", "known_error": "These runs use's own PAW data, which differ from the ground state's."}, "notes": ["Spin–orbit coupling is left out, which can move the gradients at and beside Ir. In our tests it moved some heavy elements' by next to nothing, and Bi's in Bi₂Se₃ by over half."], "caution": "The crystal's structure or ground state is in some doubt; see the notes after the results.", "structure": {"cell": {"a": 6.009, "b": 3.973, "c": 6.96}, "sites": [["Mo", "4c", 0.0356, 0.25, 0.1587], ["Ir", "4c", 0.1352, 0.25, 0.5755], ["P", "4c", 0.2502, 0.25, 0.8853]], "relaxed_in": "r²SCAN", "starting_structure": "a calculated one from the Alexandria database"}, "values": {"sites": {"Ir": {"isomer_shift_mm_per_s": -0.3, "quadrupole_splitting_mm_per_s": 1.23, "Vzz_1e21_V_per_m2": 7.4, "asymmetry": 0.7, "Vzz_axis": "along b"}}}, "ground_state": {"method": "r²SCAN", "program": "dft", "energy_above_hull_meV_per_atom": 47, "magnetic_order": "none"}, "notes_on_the_results": {"notes": ["The parameters are for atoms at rest. Velocities are for the γ ray of 73 keV. The splitting has the sign of eQVzz, for the ground level's tabulated quadrupole moment Q of +751 mb (Stone, IAEA, INDC(NDS)-0833, 2021).", "By Löwdin's projections in the DFT code, Ir's d orbitals hold 8.02 electrons, and dxy + dx²−y² − (dxz + dyz)/2 − dz² is −0.02, with z along the axis of Vzz. These counts move charge from anions to cations, so they compare only between sites with like neighbours, and to about 0.03 electron. A positive imbalance makes Vzz more positive, but uneven p orbitals, which aren't counted, often outweigh it.", "The isomer shift is against Ir metal, from the density at the nucleus by a straight line that is fitted to the measured shifts of 7 sites. So few sites make the known error itself unsure, and five of them are complex ions, which we calculated in salts of our own choice.", "The remaining notes are on the crystal's structure and ground state.", "The ground state's bands, in r²SCAN, touch or overlap only slightly, and that functional can close a real gap."]}, "run_times": {"this_property": ["r²SCAN single point with electric field gradients (12 atoms, 1,120 k-points): 2.3 min on 4 vCPUs (Intel Xeon).", "r²SCAN single point with electric field gradients on a coarser k-mesh as a check (12 atoms, 540 k-points): 28 s on 4 vCPUs (Intel Xeon).", "r²SCAN single point (12 atoms, 540 k-points): 40 s on 4 vCPUs (AMD EPYC).", "Together these used 14 vCPU-minutes."]}}